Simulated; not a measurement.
{"what": "the O 1s XPS line, atom by atom", "series": ["the O 1s line in this stack, by the atom's bonds and depth, with typical atoms of the commonest and the most unlike bondings", "the O 1s line of O in each bonding at an interface, from that of the amorphous Al₂O₃ there, by the stack"], "stack": "amorphous Al₂O₃ on monolayer WSe₂", "model": "The clean cell has 220 atoms and is 13.2 × 11.4 Å in the plane. It repeats 6 Å of monolayer WSe₂ and 13 Å of amorphous Al₂O₃, with no vacuum. The periodic stack alternates unstrained monolayer WSe₂ with amorphous Al₂O₃, whose outermost O atoms are 11 Å apart, across van der Waals gaps. The oxide's faces have 2.7 H atoms per nm², in six hydroxyl groups and one water molecule that is bound to Al. The oxide was melted and quenched alone, between flat walls, on the learned potential NEP89, and then annealed on the learned potential PET-MAD, while a restraint kept the film from polarising along the normal. This one was chosen from 8 that r²SCAN+rVV10 relaxed, by their energies, gaps, built-in fields and odd coordinations. r²SCAN+rVV10 aged it by keeping whichever of 126 local disturbances lowered it, and relaxed its atoms and its period. It is one model of many possible local structures.", "method": "XPS binding energies by ΔSCF in VASP 6.6.1, with plane waves to 420 eV and PAW potentials, in the screened hybrid HSE06, the meta-GGA r²SCAN and the GGA PBEsol, each self-consistent. A binding energy is the total energy with one core electron taken from one atom, less the ground state's, with the atoms held. The valence electrons relax about the hole. The hole is spherical and has no spin, and the other core electrons are frozen, so there are no multiplets, spin–orbit splittings, satellites or widths. The structures were relaxed beforehand in our DFT code's HSE06 with D3(BJ). The runs have the one k-point (¼, ¼, ¼). The electron leaves the cell, and the hole's periodic images are removed by this study's own solution of Komsa and Pasquarello's model, with the layers' calculated optical permittivities. That leaves a lone hole at its nearest interface, with the thick layer on each side going on for ever, and with any layer of under 8.5 Å between them as it is. No layer has free carriers. That model has 0.9 Å of vacuum on each side of the monolayer, which best fitted the calculated potential about holes in such stacks. The PAW files are Al_GW, H, O, Se_GW and W_sv_GW. VASP's warning from BRMIX comes once, as a charged cell's run starts from neutral atoms' densities, and is harmless there. Where mixing didn't settle, a run went on by direct minimisation, and any error from FEXCP is that first try's.", "known_errors": "Against measurements, this study's HSE06 values (r²SCAN's at metals) were off on average by 0.32 eV (28.4%) in 55 shifts of atoms at interfaces or defects (with the right sign in 50 of the 51 of 0.3 eV or more), 0.33 eV (12.1%) in 16 shifts between layers (with the right sign in 16 of the 16 of 0.3 eV or more) and 0.42 eV (42% of a typical shift of 1 eV) in 38 lines counted from another element's or from a metal's Fermi level. Our marks are 25% with nine right signs in ten for each of the first two groups, and 0.5 eV for the third. By those, the first misses. Without GeO₂'s values, whose miss led us to change Ge's PAW file, the first group was 0.29 eV (26.6%) off, and the first misses. 49 more measured values have no calculated one. A measured peak's assignment to a bonding is itself often inferred, and some were measured on another shell, as Ga's and Ge's 3d. Of the shifts in the first two groups, O's 12 were 0.50 eV (32.1%) off. As a test of the frozen core, HSE06's shifts between gas molecules were set against all-electron ΔSCF in PySCF: O 1s was, on average over 15 shifts, 0.02 eV (1%) off. In r²SCAN, a cell of twice the area moved six shifts in three clean stacks by up to 0.04 eV (4% of a shift of 1 eV), and a 4 × 4 mesh of k-points by up to 0.01. A shift between two layers includes this model's interface dipole. Its error can only be judged from the band offsets, which have the functional's own error too.", "conventions": "A shift is positive where the binding energy is higher, and counts from a layer's mean line in the clean stack: O 1s from that of the amorphous Al₂O₃. A mean line is that of the layer's regular inner atoms, with their mean initial state and the mean screening of up to three of them. A shift's initial-state part is that of the core's Kohn–Sham level in the ground state, and its final-state part is the rest, which comes from how the hole is screened. Each binding energy is calculated as a difference from the same line in a gas, and put on an absolute scale by the measured O 1s at 539.9 eV in H₂O (as given in Huang, J. Chem. Theory Comput., 20, 7990, 2024). A shift uses no measured value. The valence edge of monolayer WSe₂ is the lone sheet's, at the layer's middle in the clean stack, in each functional's own bands, and a crystal's includes spin–orbit coupling. Its distance from this cell's last filled level is our DFT code's, with r²SCAN's for PBEsol. A measurement from the Fermi level is higher by that level's height over the edge. An IAO charge is an atom's charge in our DFT code's intrinsic atomic orbitals, in HSE06, without the hole. Atoms keep their numbers in the clean stack. A depth counts from the plane that divides two layers, which an interface's own atoms can lie on either side of. Interface 1 is monolayer WSe₂ under amorphous Al₂O₃. Interface 2 is monolayer WSe₂ over amorphous Al₂O₃.", "mean_lines": [{"line": "O 1s", "layer": "amorphous Al₂O₃", "inner_atoms": 62, "of_which_a_hole_counts_in_the_mean": 3, "shift_eV": "the zero", "O 1s binding energy from the valence edge of monolayer WSe₂, eV": {"HSE06": 530.81, "r²SCAN": 531.01, "PBEsol": 531.2}, "standard_deviation_of_their_initial_state_shifts_in_PBEsol_eV": 0.43, "slope_of_the_layer's_initial_state_shifts_along_z_in_PBEsol_eV_per_nm": -0.14, "part of the line that is screening by the other layers, in the continuum model, eV": -0.05}], "atoms_with_a_hole": [{"atom": "O184", "place": "1.2 Å into the amorphous Al₂O₃ from interface 1", "bonds_angstrom": {"Al106": 1.763, "Al109": 1.839, "Al65": 1.868}, "bond_angles_degrees": [99, 110, 110], "iao_charge": -0.9, "O 1s shift, eV": {"HSE06": 0.09, "r²SCAN": 0.06, "PBEsol": 0.05}, "parts_of_PBEsol's_shift_eV": {"initial_state": 0.42, "final_state": -0.37}}, {"atom": "O115", "place": "1.3 Å into the amorphous Al₂O₃ from interface 1", "bonds_angstrom": {"H213": 0.968, "Al85": 1.836, "Al92": 1.959}, "bond_angles_degrees": [105, 115, 124], "iao_charge": -0.78, "O 1s shift, eV": {"HSE06": 1.44, "r²SCAN": 1.41, "PBEsol": 1.31}, "parts_of_PBEsol's_shift_eV": {"initial_state": 1.18, "final_state": 0.13}}, {"atom": "O180", "place": "1.7 Å into the amorphous Al₂O₃ from interface 1", "bonds_angstrom": {"Al108": 1.689, "Al73": 1.719}, "bond_angles_degrees": [117], "iao_charge": -0.97, "O 1s shift, eV": {"HSE06": -1.81, "r²SCAN": -1.79, "PBEsol": -1.72}, "parts_of_PBEsol's_shift_eV": {"initial_state": -1.44, "final_state": -0.28}}, {"atom": "O176", "place": "3.1 Å into the amorphous Al₂O₃ from interface 1", "bonds_angstrom": {"Al98": 1.778, "Al74": 1.851, "Al73": 1.992, "Al63": 2.048}, "iao_charge": -0.89, "O 1s shift, eV": {"HSE06": -0.52, "r²SCAN": -0.53, "PBEsol": -0.46}, "parts_of_PBEsol's_shift_eV": {"initial_state": -0.43, "final_state": -0.03}}, {"atom": "O172", "place": "5.9 Å into the amorphous Al₂O₃ from interface 1", "bonds_angstrom": {"Al90": 1.762, "Al51": 1.835, "Al86": 1.835}, "bond_angles_degrees": [107, 113, 137], "iao_charge": -0.89, "O 1s shift, eV": {"HSE06": 0.55, "r²SCAN": 0.55, "PBEsol": 0.51}, "parts_of_PBEsol's_shift_eV": {"initial_state": 0.44, "final_state": 0.07}}, {"atom": "O175", "place": "6.0 Å into the amorphous Al₂O₃ from interface 1", "bonds_angstrom": {"Al83": 1.709, "Al81": 1.752}, "bond_angles_degrees": [133], "iao_charge": -0.94, "O 1s shift, eV": {"HSE06": -1.5, "r²SCAN": -1.46, "PBEsol": -1.43}, "parts_of_PBEsol's_shift_eV": {"initial_state": -1.19, "final_state": -0.24}}, {"atom": "O124", "place": "6.1 Å into the amorphous Al₂O₃ from interface 1", "bonds_angstrom": {"Al56": 1.864, "Al107": 1.875, "Al86": 1.912, "Al93": 2.275}, "iao_charge": -0.87, "O 1s shift, eV": {"HSE06": -0.12, "r²SCAN": -0.12, "PBEsol": -0.1}, "parts_of_PBEsol's_shift_eV": {"initial_state": 0.11, "final_state": -0.21}}, {"atom": "O130", "place": "5.5 Å into the amorphous Al₂O₃ from interface 2", "bonds_angstrom": {"Al87": 1.722, "Al59": 1.78, "Al64": 1.808}, "bond_angles_degrees": [99, 129, 130], "iao_charge": -0.91, "O 1s shift, eV": {"HSE06": -0.53, "r²SCAN": -0.53, "PBEsol": -0.5}, "parts_of_PBEsol's_shift_eV": {"initial_state": -0.65, "final_state": 0.15}}, {"atom": "O166", "place": "3.1 Å into the amorphous Al₂O₃ from interface 2", "bonds_angstrom": {"Al82": 1.826, "Al64": 1.9, "Al68": 1.919, "Al87": 2.064}, "iao_charge": -0.88, "O 1s shift, eV": {"HSE06": 0.22, "r²SCAN": 0.21, "PBEsol": 0.22}, "parts_of_PBEsol's_shift_eV": {"initial_state": 0.35, "final_state": -0.13}}, {"atom": "O212", "place": "2.0 Å into the amorphous Al₂O₃ from interface 2", "bonds_angstrom": {"Al62": 1.682, "Al89": 1.683}, "bond_angles_degrees": [119], "iao_charge": -0.94, "O 1s shift, eV": {"HSE06": -0.68, "r²SCAN": -0.68, "PBEsol": -0.67}, "parts_of_PBEsol's_shift_eV": {"initial_state": -0.56, "final_state": -0.11}}, {"atom": "O134", "place": "1.1 Å into the amorphous Al₂O₃ from interface 2", "bonds_angstrom": {"H220": 0.96, "Al52": 1.758}, "bond_angles_degrees": [114], "iao_charge": -0.87, "O 1s shift, eV": {"HSE06": -0.27, "r²SCAN": -0.26, "PBEsol": -0.27}, "parts_of_PBEsol's_shift_eV": {"initial_state": -0.37, "final_state": 0.1}}, {"atom": "O162", "place": "0.9 Å into the amorphous Al₂O₃ from interface 2", "bonds_angstrom": {"H218": 0.963, "H217": 1.011, "Al68": 1.905}, "bond_angles_degrees": [107, 110, 119], "iao_charge": -0.67, "O 1s shift, eV": {"HSE06": 2.18, "r²SCAN": 2.14, "PBEsol": 1.98}, "parts_of_PBEsol's_shift_eV": {"initial_state": 1.64, "final_state": 0.34}}], "agreement_of_the_functionals_on_those_shifts": {"margin": 0.1, "all methods": {"on_each_atom's_sign": {"agree": 10, "disagree": 0, "too_close_to_tell": 2}, "on_each_pair's_order": {"agree": 65, "disagree": 0, "too_close_to_tell": 1}}, "r²SCAN against HSE06": {"on_each_atom's_sign": {"agree": 11, "disagree": 0, "too_close_to_tell": 1}, "on_each_pair's_order": {"agree": 65, "disagree": 0, "too_close_to_tell": 1}, "mean_difference": -0.00417, "mean_absolute_difference_as_percent_of_the_mean_size": 1.9, "mean_absolute_difference_in_changes_between_atoms_as_percent_of_their_mean_size": 2.0}, "PBEsol against HSE06": {"on_each_atom's_sign": {"agree": 10, "disagree": 0, "too_close_to_tell": 2}, "on_each_pair's_order": {"agree": 65, "disagree": 0, "too_close_to_tell": 1}, "mean_difference": -0.0108, "mean_absolute_difference_as_percent_of_the_mean_size": 7.0, "mean_absolute_difference_in_changes_between_atoms_as_percent_of_their_mean_size": 7.2}}, "PBEsol's initial-state shifts of all the O atoms, with no hole": [{"layer": "amorphous Al₂O₃", "bonded_to": "two Al", "atoms": 9, "mean_eV": -1.03, "range_eV": [-1.56, -0.24]}, {"layer": "amorphous Al₂O₃", "bonded_to": "three Al", "atoms": 68, "mean_eV": 0.08, "range_eV": [-1.05, 1.23]}, {"layer": "amorphous Al₂O₃", "bonded_to": "four Al", "atoms": 16, "mean_eV": 0.2, "range_eV": [-0.43, 0.84]}, {"layer": "amorphous Al₂O₃", "bonded_to": "two Al and one H", "atoms": 4, "mean_eV": 1.12, "range_eV": [0.43, 1.7]}, {"layer": "amorphous Al₂O₃", "bonded_to": "one Al and one H", "atoms": 2, "mean_eV": -0.29, "range_eV": [-0.37, -0.2]}, {"layer": "amorphous Al₂O₃", "bonded_to": "two H and one Al", "atoms": 1, "mean_eV": 1.64}], "median minutes for one hole on 32 CPUs, with each functional starting from the last one's orbitals": {"PBEsol": 2.8, "r²SCAN": 3.6, "HSE06": 15.8}, "run_times": ["single points of the ground state in VASP, in PBEsol, then r²SCAN, then HSE06 (220 atoms): 2,645 s on 32 vCPUs (AMD EPYC).", "single points with a core hole in VASP, in PBEsol, then r²SCAN, then HSE06, 12 runs (220 atoms): 936 to 1,650 s each on 32 vCPUs (AMD EPYC, Intel Xeon)."]}